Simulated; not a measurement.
{"material": "amorphous Al₇₁Si₂₉ oxynitride with 43% N", "family": "silicate glasses and oxynitrides", "design": {"base": "Al", "second": "Si", "second_percent": 29, "third": null, "third_percent": 0, "fourth": null, "fourth_percent": 0, "nitrogen": 43}, "nominal_atomic_percent": {"Al": 30.16, "N": 24.73, "O": 32.78, "Si": 12.32}, "method": "One cell of this glass, which learned potentials quenched from the melt and DFT then relaxed. One cell's values scatter about the glass's. Springs kept the hot anions from pairing. So fast a quench leaves more disorder than a real glass has, and the composition may really crystallise or unmix. VASP then calculated the cells in r²SCAN+rVV10 at one k-point, without spin. A cell counts as relaxed if no force is over 0.15 eV/Å. A learned potential proposes how the ions follow a strain or a field, and directions in which it slides are pinned. That can leave one cell's modulus a fifth too high. The moduli are Voigt's averages, an upper bound. Neighbours are counted within 1.32 times the cation's usual distance to its three nearest anions, and their means are over the cations. The mean bond length averages each kind of bond's median. The formation energy is from the elements' crystals and molecules, whose runs had their own cutoff and k-meshes, with no correction. The electrons' responses are plain r²SCAN's. The spectrum is of independent electrons on a finer mesh, with the empty bands raised by HSE06's shift. Tauc's line is fitted where α is 30,000 to 200,000 per cm, and no gap is given where it ends well below the cells' lowest transitions. The index is at 633 nm, from ε∞ in a finite field, with that spectrum's dispersion.", "check_against_measurements": {"summary": "Against measurements on dense films and bulk glasses of oxides and oxynitrides, this method's mean error, and its root-mean-square error in a change, were: density 1% low and 5% (45 cases); Young's modulus 18% low and 21% (29 cases); index 1% high and 3% (34 cases); dielectric constant κ 3% low and 37% (76 cases); Tauc gap 13% low and 23% (31 cases, and 1 with no value). Over amorphous materials of all sorts, they were 1% high and 2% for 50 bond lengths, and 1% high and 13% for 53 coordination numbers. No formation energy or thermal conductivity was compared.", "properties": {"density": {"bar": "met", "least_change_taken_as_resolved": "12%"}, "Young's modulus": {"bar": "missed, with an error in a change of 21% (23% among films), against a bar of 11% and 64% for predicting no change", "least_change_taken_as_resolved": "26%"}, "refractive index": {"bar": "missed, with an error in a change of 4.1% among films, against a bar of 3.5% and 19% for predicting no change", "least_change_taken_as_resolved": "7%"}, "dielectric constant κ": {"bar": "missed, with an error in a change of 37% (45% among films), against a bar of 15% and 90% for predicting no change", "least_change_taken_as_resolved": "57%"}, "Tauc gap": {"bar": "missed, with an error in a change of 23%, against a bar of 9% and 39% for predicting no change", "least_change_taken_as_resolved": "26%"}, "mean bond length": {"bar": "missed, with an error in a change of 2.7% among films, against a bar of 2% and 22% for predicting no change", "least_change_taken_as_resolved": "4%"}, "mean coordination number": {"bar": "missed, with an error in a change of 13% (15% among films), against a bar of 10% and 69% for predicting no change", "least_change_taken_as_resolved": "17%"}}}, "atoms_in_the_cell": {"Al": 29, "N": 25, "O": 32, "Si": 13}, "density_g_per_cm3": 2.984, "youngs_modulus_gpa": 176.976, "mean_coordination": 4.405, "mean_bond_length_angstrom": 1.826, "formation_energy_ev_per_atom": -2.25, "bulk_modulus_gpa": 96.872, "shear_modulus_gpa": 74.017, "failures": [], "structure_from_the_learned_potential": {"cubic_cell_side_angstrom": 10.397, "positions_angstrom": {"Al": [[4.55, 5.53, 9.388], [2.113, 9.045, 4.311], [6.393, 3.369, 5.026], [10.274, 4.603, 1.007], [2.726, 6.505, 6.458], [0.312, 10.228, 9.643], [8.2, 9.718, 0.546], [1.704, 3.051, 2.8], [9.906, 1.634, 1.69], [7.901, 2.09, 10.238], [0.49, 9.097, 1.952], [5.015, 8.67, 6.862], [0.038, 1.693, 5.225], [9.15, 0.33, 7.736], [9.263, 7.106, 0.654], [3.485, 4.212, 5.156], [5.39, 6.45, 3.645], [7.841, 5.283, 2.946], [1.455, 8.676, 7.518], [6.878, 7.535, 9.023], [8.055, 3.467, 6.886], [6.213, 7.254, 1.364], [7.063, 1.78, 2.714], [7.771, 4.83, 9.722], [10.03, 9.375, 5.264], [7.189, 0.42, 5.681], [7.408, 7.614, 5.57], [10.262, 6.865, 3.953], [4.483, 1.802, 3.421]], "N": [[2.836, 1.622, 2.765], [6.432, 7.289, 7.231], [6.799, 4.681, 6.18], [6.101, 5.509, 2.187], [8.16, 0.951, 1.558], [9.573, 5.242, 3.666], [1.656, 7.117, 4.48], [5.969, 0.687, 3.753], [4.301, 4.372, 0.411], [2.395, 9.191, 2.295], [9.737, 2.936, 0.353], [8.456, 3.39, 8.651], [1.325, 6.852, 7.663], [9.14, 0.458, 5.778], [0.786, 4.107, 8.345], [0.814, 0.473, 1.049], [6.25, 9.099, 5.369], [10.393, 2.435, 3.416], [1.569, 4.141, 1.362], [4.78, 9.814, 8.368], [9.719, 3.445, 5.896], [7.696, 3.357, 3.66], [5.095, 8.181, 2.676], [4.052, 5.945, 4.753], [3.072, 6.418, 2.016]], "O": [[3.692, 8.368, 0.151], [3.78, 9.682, 4.525], [3.379, 8.119, 6.764], [2.04, 9.651, 8.971], [8.855, 0.491, 9.602], [5.52, 2.713, 2.244], [0.205, 5.984, 10.209], [4.297, 5.627, 7.533], [9.882, 8.867, 0.333], [7.312, 0.018, 7.501], [9.171, 7.835, 5.183], [4.656, 2.995, 4.781], [8.255, 6.586, 9.491], [6.369, 1.389, 9.631], [8.66, 5.405, 1.229], [3.516, 0.484, 0.334], [7.026, 2.142, 6.115], [6.235, 4.997, 8.757], [10.201, 9.35, 8.058], [7.061, 6.582, 4.192], [1.281, 9.432, 5.9], [10.258, 7.435, 2.254], [7.758, 8.063, 1.351], [5.602, 6.91, 10.128], [1.546, 2.267, 5.994], [2.662, 5.766, 9.725], [2.208, 4.675, 6.273], [0.318, 9.645, 3.664], [6.981, 3.64, 0.463], [6.972, 9.195, 9.681], [2.367, 4.383, 3.781], [0.108, 1.549, 8.322]], "Si": [[5.648, 4.072, 1.319], [2.451, 0.463, 1.604], [9.372, 3.685, 4.165], [2.669, 6.054, 3.657], [3.565, 9.706, 9.587], [0.963, 3.641, 6.682], [2.835, 5.078, 0.874], [10.087, 2.969, 9.064], [1.162, 5.759, 8.877], [5.293, 9.504, 3.973], [3.528, 8.071, 1.743], [5.95, 5.608, 7.239], [6.285, 0.055, 8.804]]}}, "structure_relaxed_by_dft": {"cubic_cell_side_angstrom": 10.38, "positions_angstrom": {"Al": [[4.538, 5.515, 9.376], [2.099, 9.028, 4.288], [6.389, 3.368, 5.024], [10.241, 4.618, 1.075], [2.739, 6.48, 6.48], [0.321, 10.241, 9.604], [8.189, 9.707, 0.536], [1.702, 3.042, 2.802], [9.885, 1.628, 1.695], [7.882, 2.095, 10.218], [0.484, 9.087, 1.928], [5.007, 8.66, 6.847], [0.063, 1.675, 5.213], [9.124, 0.328, 7.722], [9.251, 7.108, 0.626], [3.482, 4.199, 5.162], [5.384, 6.441, 3.642], [7.818, 5.273, 2.926], [1.457, 8.66, 7.5], [6.859, 7.53, 9.009], [8.052, 3.462, 6.88], [6.206, 7.242, 1.36], [7.044, 1.783, 2.707], [7.778, 4.832, 9.725], [10.013, 9.348, 5.259], [7.181, 0.416, 5.671], [7.405, 7.586, 5.56], [10.242, 6.849, 3.913], [4.47, 1.796, 3.435]], "N": [[2.824, 1.61, 2.78], [6.419, 7.282, 7.217], [6.806, 4.683, 6.175], [6.07, 5.493, 2.183], [8.142, 0.938, 1.563], [9.59, 5.206, 3.581], [1.643, 7.106, 4.464], [5.956, 0.683, 3.744], [4.284, 4.344, 0.401], [2.39, 9.175, 2.287], [9.707, 2.948, 0.385], [8.45, 3.381, 8.646], [1.302, 6.837, 7.645], [9.128, 0.461, 5.769], [0.793, 4.096, 8.342], [0.815, 0.481, 1.033], [6.244, 9.074, 5.355], [10.378, 2.413, 3.417], [1.561, 4.123, 1.365], [4.765, 9.814, 8.348], [9.712, 3.449, 5.882], [7.685, 3.357, 3.649], [5.084, 8.164, 2.668], [4.045, 5.937, 4.753], [3.067, 6.403, 2.012]], "O": [[3.68, 8.356, 0.14], [3.766, 9.655, 4.518], [3.372, 8.101, 6.774], [2.033, 9.64, 8.948], [8.824, 0.499, 9.578], [5.499, 2.71, 2.255], [0.202, 5.974, 10.212], [4.291, 5.62, 7.526], [9.867, 8.864, 0.312], [7.293, 0.017, 7.485], [9.164, 7.801, 5.166], [4.655, 2.987, 4.796], [8.248, 6.592, 9.452], [6.346, 1.403, 9.618], [8.606, 5.417, 1.197], [3.514, 0.49, 0.336], [7.031, 2.139, 6.101], [6.232, 4.988, 8.756], [10.179, 9.335, 8.031], [7.066, 6.574, 4.164], [1.286, 9.421, 5.883], [10.238, 7.422, 2.221], [7.747, 8.059, 1.34], [5.589, 6.898, 10.112], [1.559, 2.264, 5.987], [2.656, 5.76, 9.712], [2.213, 4.668, 6.28], [0.304, 9.617, 3.649], [6.971, 3.631, 0.47], [6.948, 9.187, 9.668], [2.372, 4.367, 3.783], [0.133, 1.536, 8.35]], "Si": [[5.631, 4.055, 1.313], [2.445, 0.466, 1.604], [9.363, 3.669, 4.148], [2.662, 6.045, 3.656], [3.558, 9.698, 9.565], [0.965, 3.637, 6.68], [2.824, 5.058, 0.875], [10.082, 2.968, 9.081], [1.158, 5.753, 8.871], [5.283, 9.485, 3.965], [3.52, 8.055, 1.734], [5.953, 5.598, 7.238], [6.267, 0.066, 8.789]]}}, "run_times": ["melt and quench on the learned potential PET-MAD-S 1.6 (with VASP's single points, to correct its pressure), 6 runs (99 to 101 atoms): 7,157 to 7,454 s each on 4 vCPUs (AMD EPYC).", "r²SCAN+rVV10 relaxation in VASP, 6 runs (99 to 101 atoms): 201 to 348 s each on 16 vCPUs (AMD EPYC).", "r²SCAN response to a field in VASP, 4 runs (99 to 101 atoms): 656 to 964 s each on 16 vCPUs (AMD EPYC).", "r²SCAN+rVV10 force constants in VASP, 4 runs (99 to 101 atoms): 469 to 556 s each on 16 vCPUs (AMD EPYC, Intel Xeon).", "r²SCAN+rVV10 elastic constants in VASP, 6 runs (99 to 101 atoms): 706 to 1,037 s each on 16 vCPUs (AMD EPYC, Intel Xeon).", "HSE06 levels in VASP, 4 runs (99 to 101 atoms): 110 to 158 s each on 16 vCPUs (AMD EPYC).", "r²SCAN optical spectrum in VASP, 4 runs (99 to 101 atoms): 228 to 405 s each on 16 vCPUs (AMD EPYC, Intel Xeon)."]}